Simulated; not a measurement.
{"formula": "LaNiCu2Ga", "space_group": "Imm2", "property": "orbital make-up of the electronic states", "method": {"name": "r²SCAN, with Löwdin's projections of the states", "program": "our DFT code", "known_error": "In our tests on 61 crystals, our DFT code and VASP agreed within 0.05 eV on a centre and 1 point on a share nine times in ten, but another choice of orbitals often changes a share by 10 to 60% of itself, and typically moves a centre by 0.1 eV, or by 0.3 for an early metal's d and 0.7 for a metal's p."}, "notes": ["Our DFT code projects the states on free atoms' orbitals, made orthogonal by Löwdin's method, and our own script averages over energy, so counts and shares are approximate.", "A shell's centre is the mean energy of the middle 80% of its filled states, over all its element's atoms, and its marks are the means around their 10% and 90% points. Its count includes its share of the bonds, so a formally empty shell has one too.", "Energies are from the Fermi level, and states are counted down to −12 eV, or −17 for La 5d, Ga 4s and Ga 4p. A shell may have gaps between its marks, so its centre is a mean and needn't be a level. Weight in a distant band can pull a mark far out, and the centre too.", "Densities of states are of both spins, and are converged to about 5%, except beside narrow peaks and in dips. Those at the Fermi level are averaged over about 0.1 eV, so beside a steep edge they take in its tail.", "The rest of the states lies in shells that aren't named, such as most elements' outer s, or in no orbital, as between the atoms. Most metals' empty p shells aren't projected on, so their neighbours' counts and shares take in part of that weight.", "The d shell of La is wide enough to take in part of the neighbours' states, so its weight in the filled states and at the Fermi level can be too high.", "The f shell of La is empty in the free atom, so its count is mixed in from other states, and its weight in the filled states and at the Fermi level depends much on the projection."], "structure": {"cell": {"a": 4.004, "b": 4.128, "c": 10.375}, "sites": [["La", "2a", 0, 0, 0], ["Ni", "2a", 0, 0, 0.3859], ["Cu", "2a", 0, 0, 0.6214], ["Cu", "2b", 0, 0.5, 0.2582], ["Ga", "2b", 0, 0.5, 0.7558]], "relaxed_in": "r²SCAN", "starting_structure": "a calculated one from the Alexandria database"}, "values": {"filled_shells": {"La 5d": {"electrons_per_atom": 2.3, "centre_eV": -2.5, "lower_mark_eV": -5.8, "upper_mark_eV": -0.4}, "La 4f": {"electrons_per_atom": 0.2, "centre_eV": -1.74, "lower_mark_eV": -4.0, "upper_mark_eV": -0.2}, "Ni 3d": {"electrons_per_atom": 8.9, "centre_eV": -1.73, "lower_mark_eV": -3.1, "upper_mark_eV": -0.8}, "Cu 3d": {"electrons_per_atom": 9.7, "centre_eV": -3.18, "lower_mark_eV": -3.9, "upper_mark_eV": -1.9}, "Ga 4s": {"electrons_per_atom": 1.3, "centre_eV": -6.56, "lower_mark_eV": -8.3, "upper_mark_eV": -1.7}, "Ga 4p": {"electrons_per_atom": 2.5, "centre_eV": -2.96, "lower_mark_eV": -5.7, "upper_mark_eV": -0.4}}, "states_at_the_fermi_level_per_eV_per_atom": 0.51, "mean_states_per_eV_per_atom_in_ranges_from_the_fermi_level": {"−1.5 to 0 eV": 0.92, "−0.3 to 0 eV": 0.53, "0 to 0.3 eV": 0.51, "0 to 1.5 eV": 0.61}, "shares_at_the_fermi_level_percent": {"Ga 4p": 26, "La 5d": 23, "Ni 3d": 20, "Cu 3d": 8, "La 4f": 4, "Ga 4s": 2, "the rest": 17}, "states_at_the_fermi_level_per_eV_per_atom_of_its_element": {"La 5d": 0.58, "La 4f": 0.098, "Ni 3d": 0.51, "Cu 3d": 0.11, "Ga 4s": 0.058, "Ga 4p": 0.66}}, "ground_state": {"method": "r²SCAN", "program": "our DFT code", "energy_above_hull_meV_per_atom": 81, "magnetic_order": "none"}, "notes_on_the_results": {"notes": ["Within 1.5 eV of the Fermi level the density of states, per eV and atom and averaged over about 0.1 eV, is highest (2.57) at the lower end of that range. Within 1.5 eV of the Fermi level it is lowest (0.40) at the upper end of that range."]}, "run_times": {"this_property": ["Our DFT code, r²SCAN single point with density of states (5 atoms, 10×10×10 k-mesh, 18×18×18 k-mesh for the density of states): 43 s on 16 vCPUs (AMD EPYC)."]}}